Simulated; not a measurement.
{"formula": "CdZnTe2", "space_group": "Cm", "property": "point defect", "of": {"defect": "Cd on Zn's site", "site": ["Zn", "2a", 0.7496, 0, 0.4172]}, "method": {"name": "HSE06 supercell at one k-point, with the atoms held where r²SCAN+rVV10 left them after a search in PBEsol, and corrected for its size", "program": "VASP 6.6.1, with our DFT code for the band gap and the permittivities, and pydefect 0.10.1 for the correction"}, "notes": ["Charges from +2 to −2 were calculated, in a supercell of 48 atoms whose images lie 10.6 Å apart. There, at one mean-value k-point, away from Γ, VASP relaxed 18 defect structures with PBEsol, and then, with r²SCAN+rVV10, the best at each charge that the defect held. A relaxation stops, often at its first step in the second functional, once it is predicted to gain under 4 meV more in the first or 8 meV in the second, and that gain is counted. One that runs out of steps may have up to 50 meV left. The size correction (after Kumagai and Oba) uses a static permittivity of 10.0 to 10.6 by axis. Of two sites it is on the one that is lowest at a charge of 0, by 0.00 eV in PBEsol. Its other charges were started only there, and on another site its levels may differ.", "An electron that might trap itself beside it wasn't sought.", "The remaining notes are on the crystal's structure and ground state.", "The gap in r²SCAN+rVV10 is typically 20 to 30% too narrow, by our tests.", "With spin–orbit coupling a gap in r²SCAN+rVV10 is usually too narrow, so it needn't be nearer the real one than the gap without."], "caution": "Some of these results are doubtful; see the notes after them.", "values": {"stable_charges": null, "transition_levels": null}, "structure": {"cell": {"a": 16.469, "b": 4.433, "c": 7.714, "beta": 117.39}, "sites": [["Cd", "2a", 0, 0, 0], ["Cd", "2a", 0.2414, 0, 0.9093], ["Zn", "2a", 0.4921, 0, 0.4873], ["Zn", "2a", 0.7496, 0, 0.4172], ["Te", "2a", 0.0501, 0, 0.6985], ["Te", "2a", 0.3097, 0, 0.3185], ["Te", "2a", 0.5676, 0, 0.248], ["Te", "2a", 0.8088, 0, 0.7966]], "relaxed_in": "r²SCAN+rVV10", "starting_structure": "a calculated one from the Alexandria database"}, "ground_state": {"method": "r²SCAN+rVV10", "program": "our DFT code", "energy_above_hull_meV_per_atom": 19, "magnetic_order": "none"}, "notes_on_the_results": {"notes": ["VASP then ran HSE06 on two of the defect's structures and on the perfect cell, with the atoms held. Those are the states that were stable in r²SCAN or might become so, and the hybrid hasn't tested any other charge. The valence-band top is the perfect cell's highest level, moved by r²SCAN's step from its k-point to the true top, and the gap of 1.8 eV is HSE06's by our DFT code. These values leave out spin–orbit coupling, which narrows the ground state's gap by 0.25 eV.", "Its levels in HSE06 aren't settled, since not every run finished soundly.", "Counting from the valence-band top, the study from r²SCAN+rVV10's energies, in the same gap, has no level in the gap.", "These further numbers aren't settled. HSE06 has only a state at a charge of 0, and so no level.", "The remaining notes are on the crystal's structure and ground state.", "Another structure of this formula, one from the Materials Project in space group I-42d, lies 15 meV per atom below the crystal."], "on_the_method": {"known_error": "This sort of defect wasn't checked systematically, but donors' levels deeper than 0.1 eV were 0.3 eV from measured ones on average, and anion vacancies' 0.5 eV."}}, "run_times": {"this_property": ["Our DFT code, r²SCAN single point, 2 runs (8 atoms): 11 s (45 k-points) and 26 s (160 k-points) on 4 vCPUs (AMD EPYC).", "Our DFT code, r²SCAN single point with band energies, 2 runs (8 atoms, 45 k-points): 12 s (bands at 5 k-points) and 32 s (bands at 92 k-points) on 4 vCPUs (AMD EPYC).", "Our DFT code, HSE06 single point (8 atoms, 72 k-points): 2.5 min on 16 vCPUs (AMD EPYC).", "Our DFT code, r²SCAN single point with band energies (8 atoms, 80 k-points, bands at 4 k-points): 19 s on 4 vCPUs (AMD EPYC).", "Our DFT code, r²SCAN DFPT Γ-point phonons, permittivity and Born charges with their ground state (8 atoms, 96 k-points, 450-point k-mesh for the density and further k-points of its own for the field's response): 2.1 min on 16 vCPUs (AMD EPYC).", "pydefect, finite-size charge corrections, 17 runs: 2 to 3 s each on 4 vCPUs, summing to 44 s.", "Its runs, timed or not, include those on the perfect crystal, and the semilocal search for the defect's structures."]}}